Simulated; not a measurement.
{"property": "how strain changes a point defect's energies", "host": "WC-type TaN", "formula": "TaN", "defect": "Ga on a site of Ta", "symbol": "Ga_Ta", "method": "Plane-wave PAW DFT, in a supercell of 96 sites with 5×5×4 k-points, Methfessel–Paxton smearing of 0.2 eV and the defect's own symmetry, at 0 K and without vibrations, dispersion or spin–orbit coupling. It started on that site and was rattled and relaxed, and no other site was searched. PBEsol relaxed the atoms to 0.005 eV/Å without strain, and to 0.01 at each strain of the series. r²SCAN and RPBE each moved the atoms again, without strain. Each method has its own lattice and elastic constants, and its cutoff's middle is 510 eV in PBEsol, 570 eV in r²SCAN and 510 eV in RPBE. Each relaxed cell was searched for lower electronic states of that symmetry. A strained one starts from the unstrained structure and magnetic order, so another form may come lower under strain. Dipoles come from the stress less the perfect supercell's, averaged over the defect's own symmetry.", "known_error": "On about 4×4×4 k-points the main method (PBEsol, or RPBE in Fe, Co and Ni) missed 63 measured volumes of solutes and vacancies in elemental metals by just over 25% of their mean size on average, with every clear sign right, which narrowly fails a mark that was set beforehand. It was worst in iron and for both vacancies that were checked, whose contractions came out about twice the measured ones. No compound was checked. The series' departures from straight lines depend on the k-mesh, and are unsure.", "definitions": "Strain and stress are positive in tension. The conventional cell's a lies along x and its b in the plane of x and y, and tensors are listed as xx, yy, zz, yz, xz and xy. The elastic dipole is minus the formation energy's slope in the strain, with the atoms' chemical potentials fixed. The relaxation volume is that energy's slope in the pressure, where 1 Å³ is 6.24 meV/GPa. It's the crystal's change of volume at a fixed number of sites. An atom's listed neighbours are only its nearest, and may leave out bonds that are over about a tenth longer. Under biaxial strain the crystal is a film on the named plane with a free face, and under uniaxial stress a bar along the named direction with free sides, both by linear elasticity.", "notes": ["In this host the slopes under biaxial strain or uniaxial stress may depend on the k-mesh. In three of eight repeats on a finer k-mesh in non-cubic metals, a single defect's slope under biaxial strain or uniaxial stress moved by 12 to 17%, while its volume held."], "host_crystal": {"space_group": "P-6m2", "a_b_c_Å": {"PBEsol": [2.924, 2.924, 2.871], "r²SCAN": [2.936, 2.936, 2.885], "RPBE": [2.964, 2.964, 2.913]}, "volume_per_atom_Å3": {"PBEsol": 10.63, "r²SCAN": 10.77, "RPBE": 11.08}, "bulk_modulus_GPa": {"PBEsol": 359, "r²SCAN": 356, "RPBE": 319}, "elastic_constants_in_PBEsol_GPa": {"C11": 666, "C12": 216, "C13": 156, "C33": 852, "C44": 254, "C66": 225}}, "structure_in_PBEsol": {"point_group_within_0.04_Å": "-6m2", "in_words": "One Ga has 6 N at 2.32 Å, and lies on a site of Ta, which in the perfect crystal has 6 neighbours at a mean 2.22 Å.", "nearest_atoms_Å": ["Ga 0.00 0.00 0.00", "N 0.00 1.75 -1.53", "N 1.51 -0.87 -1.53", "N -1.51 -0.87 -1.53", "N 0.00 1.75 1.53", "N 1.51 -0.87 1.53", "N -1.51 -0.87 1.53"]}, "Bader_charges_and_volumes_in_PBEsol": "Ga +0.85 e and 10.5 Å³; the perfect host's N -1.57 e and 9.6 Å³; the perfect host's Ta +1.57 e and 11.6 Å³", "elastic_dipole_eV": {"PBEsol": [-0.8, -0.8, 4.6, 0.0, 0.0, 0.0], "r²SCAN": [-1.0, -1.0, 4.7, 0.0, 0.0, 0.0], "RPBE": [0.0, 0.0, 6.1, 0.0, 0.0, 0.0]}, "relaxation_volume_Å3": {"PBEsol": 0.3, "r²SCAN": 0.3, "RPBE": 0.9}, "slopes_of_the_formation_energy": {"meV_per_%_of_biaxial_strain": {"(0 0 1)": {"PBEsol": 34, "r²SCAN": 37, "RPBE": 20}}, "meV_per_%_of_strain_under_uniaxial_stress": {"[1 0 0]": {"PBEsol": 12, "r²SCAN": 13, "RPBE": 7}}}, "agreement_of_the_methods": "Each of the defect's volumes and slopes has 3 methods. Of the 3 that aren't close to zero, they agree on every sign, and their range is a median 45% of the largest size.", "series_in_PBEsol": {"hydrostatic_pressure": {"volume_change_%": [-1.5, 0.0, 1.5], "pressure_GPa": [5.57, 0.0, -5.19], "defect": {"change_in_formation_energy_meV": [5, 0, -16], "mean_distance_from_Ga_to_its_6_nearest_N_Å": [2.302, 2.321, 2.34]}}, "biaxial_strain_on_(0 0 1)": {"strain_%": [-2.0, -1.0, 0.0, 1.0, 2.0], "stress_GPa": [-17.87, -8.59, 0.0, 7.93, 15.24], "volume_change_per_unit_strain": 1.63, "defect": {"change_in_formation_energy_meV": [-118, -47, 0, 19, 6], "mean_distance_from_Ga_to_its_6_nearest_N_Å": [2.292, 2.306, 2.321, 2.337, 2.355]}}, "uniaxial_stress_along_[1 0 0]": {"strain_%": [-1.0, 0.0, 1.0], "stress_GPa": [-6.01, 0.0, 5.63], "volume_change_per_unit_strain": 0.58, "defect": {"change_in_formation_energy_meV": [-8, 0, 16], "mean_distance_from_Ga_to_its_6_nearest_N_Å": [2.315, 2.321, 2.326]}}}, "run_times": ["PBEsol relaxation, in the DFT code (96 atoms): 27 s on 32 vCPUs (AMD EPYC).", "PBEsol relaxation and search for lower states of the perfect supercell, in the DFT code (96 atoms): 102 s on 32 vCPUs (AMD EPYC).", "PBEsol relaxation and search for lower states, in the DFT code (96 atoms): 490 s on 32 vCPUs (Intel Xeon).", "PBEsol relaxations and searches for lower states under strain of the perfect supercell, in the DFT code, 3 runs (96 atoms): 244 to 500 s each on 32 vCPUs (AMD EPYC).", "PBEsol relaxations and searches for lower states under strain, in the DFT code, 3 runs (96 atoms): 1,016 to 2,323 s each on 32 vCPUs (AMD EPYC, Intel Xeon).", "r²SCAN relaxation and search for lower states of the perfect supercell, in the DFT code (96 atoms): 177 s on 32 vCPUs (AMD EPYC).", "r²SCAN relaxation and search for lower states, in the DFT code (96 atoms): 595 s on 32 vCPUs (AMD EPYC).", "RPBE relaxation and search for lower states of the perfect supercell, in the DFT code (96 atoms): 99 s on 32 vCPUs (AMD EPYC).", "RPBE relaxation and search for lower states, in the DFT code (96 atoms): 880 s on 32 vCPUs (Intel Xeon)."]}